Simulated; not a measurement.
{"formula": "GaTeSe2", "space_group": "P1", "property": "spin–orbit splittings at the band edges", "method": {"name": "r²SCAN with spin–orbit coupling", "program": "dft", "known_error": "In our tests on 11 semiconductors with no atom heavier than tellurium, r²SCAN's split-off energies were typically 5% under the measured ones (in Carrier and Wei, arXiv:cond-mat/0403409), while its gaps are usually too narrow, and its spin splittings have had only one test against measurement (Sakano et al., arXiv:1205.3005)."}, "notes": ["The bands, and so the gap, were made self-consistent with spin–orbit coupling, with no atom moved.", "Coordinates of k are in the reciprocal axes of the conventional cell.", "The remaining notes are on the crystal's structure and ground state.", "Without spin–orbit coupling, a narrow gap in r²SCAN+rVV10 of a compound of Sb, Te, Hg or Tl can be too wide as well as too narrow."], "structure": {"cell": {"a": 3.876, "b": 6.827, "c": 9.404, "alpha": 75.29, "beta": 81.49, "gamma": 87.8}, "sites": [["Ga", "1a", 0, 0, 0], ["Ga", "1a", 0.3622, 0.5275, 0.285], ["Te", "1a", 0.7579, 0.2435, 0.6516], ["Te", "1a", 0.8035, 0.3765, 0.9397], ["Se", "1a", 0.1834, 0.9348, 0.7626], ["Se", "1a", 0.2356, 0.5434, 0.5404], ["Se", "1a", 0.4413, 0.8844, 0.164], ["Se", "1a", 0.8918, 0.3422, 0.2334]], "relaxed_in": "r²SCAN+rVV10", "starting_structure": "a calculated one from the Alexandria database"}, "values": {"r²SCAN_gap_without_the_coupling_eV": 0.79, "r²SCAN_gap_with_the_coupling_eV": 0.73, "valence_top_at": "near k = (−0.01, 0.44, 0.21)", "conduction_bottom_at": "near k = (0.21, 0.14, 0.53)", "valence_spin_splitting_meV": 92, "conduction_spin_splitting_meV": 83}, "ground_state": {"method": "r²SCAN+rVV10", "program": "dft", "energy_above_hull_meV_per_atom": 98, "magnetic_order": "none"}, "notes_on_the_results": {"notes": ["Without the coupling, neither edge is a threefold level that lies clear of the other bands, so no split-off energy is given.", "Spins at the valence edge: the band's two branches lie 92 meV apart. The edge lies 0.169 Å⁻¹ from the zone-boundary point k = (0, 0.5, 0), where time reversal makes them meet, and 58 meV higher than the band there. The mean of the two branches is higher at the edge too, and without the coupling the edge already lies 0.19 Å⁻¹ from that point. So it has been moved by something besides the splitting, and no linear coefficient describes it. Close to that point the band's branches part by 2αk, with α of 0.41 eV Å roughly along [0 3 −2], 0.17 roughly along [1 3 2], and 0.06 at right angles to both, which doesn't count as the edge's.", "Spins at the conduction edge: the band's two branches lie 83 meV apart, with their spins roughly along [1 2 −1]. The edge is a valley away from the k-points at which time reversal makes them meet, so it has no linear coefficient. Of such points the band comes nearest to the edge at the zone-boundary point k = (0.5, 0, 0.5), 98 meV higher, near which its branches part by 2αk, with α of 0.43 eV Å roughly along [2 3 −2], 0.23 roughly along [3 2 3], and next to nothing at right angles to both."]}, "run_times": {"this_property": ["r²SCAN single point (8 atoms, 48 k-points): 13 s on 4 vCPUs (AMD EPYC).", "r²SCAN single point (8 atoms, 192 k-points): 15 s on 16 vCPUs (AMD EPYC).", "r²SCAN single point with band energies, 2 runs (8 atoms, 96 k-points): 15 s (bands at 98 k-points) and 20 s (bands at 276 k-points) on 16 vCPUs (AMD EPYC).", "r²SCAN single point with band energies (8 atoms, 96 k-points, bands at 45 k-points): 32 s on 4 vCPUs (AMD EPYC).", "r²SCAN+SOC single point with band energies (8 atoms, 72 k-points, with a search for the band edges over many further k-points): 52 s on 16 vCPUs (AMD EPYC).", "Together these used 30 vCPU-minutes."]}}